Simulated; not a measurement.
{"formula": "Bi2(SO4)(TeO3)2", "space_group": "C2/c", "property": "point defect", "of": {"defect": "Cl on O's site", "site": ["O", "8f", 0.1957, 0.2665, 0.6218]}, "method": {"name": "r²SCAN supercell at one k-point, searched from several starting structures in PBEsol, relaxed in VASP, given its energies by single points in our DFT code, corrected for its size, and set against HSE06's band edges", "program": "VASP 6.6.1 for the supercells' structures, with our DFT code for their energies, our DFT code for the band edges and the permittivity, and pydefect 0.10.1 for the correction", "known_error": "Twenty donors' levels were 0.15 eV from measured ones on average, but the seven deeper than 0.1 eV were 0.4 off and the worst 1.4; formation energies were 0.5 eV off for Schottky and Frenkel pairs, nearly all in halides, and a like calculation of neutral oxygen vacancies was 0.8 eV off. All those tests but the oxygen vacancies' had VASP's energies for the supercells, and not our DFT code's. The cells weren't relaxed again in our DFT code, which would usually change the energies only slightly. A capture's relaxation and emission peak are more sensitive to that."}, "notes": ["Only the nearest neighbours are listed, so longer bonds may be left out. In such a compound of Bi, HSE06's gap may be too wide as well as too narrow, and the levels' depths err with it. The edges' error also passes into the formation energies of charged states, and of those with a shallow or localised carrier.", "The remaining notes are on the crystal's structure and ground state.", "With spin–orbit coupling a gap in r²SCAN is usually too narrow, so it needn't be nearer the real one than the gap without."], "caution": "Some of these results are doubtful; see the notes after them.", "structure": {"cell": {"a": 15.829, "b": 7.563, "c": 8.117, "beta": 112.79}, "sites": [["Bi", "8f", 0.1814, 0.1479, 0.1436], ["Te", "8f", 0.1139, 0.4263, 0.4647], ["S", "4e", 0, 0.8979, 0.25], ["O", "8f", 0.0128, 0.214, 0.9083], ["O", "8f", 0.0833, 0.0093, 0.2988], ["O", "8f", 0.1244, 0.3703, 0.2461], ["O", "8f", 0.1957, 0.2665, 0.6218], ["O", "8f", 0.2013, 0.3879, 0.0056]], "relaxed_in": "r²SCAN", "starting_structure": "a calculated one from the Materials Cloud three-dimensional crystals database, as copied in the data set Massive Atomic Diversity"}, "values": {"host_band_gap_eV": 4.94, "stable_charges": [1, 0, -1], "further_charges_may_be_stable": true, "transition_levels": [{"charges": "+1/0", "above_valence_band_eV": 3.08, "below_conduction_band_eV": 1.86}, {"charges": "0/-1", "above_valence_band_eV": 3.4, "below_conduction_band_eV": 1.54}], "formation_energy_with_fermi_level_at_valence_band_top_eV": {"+1": -1.1, "0": 1.98, "-1": 5.38}, "formation_energy_with_fermi_level_in_mid_gap_eV": 1.37, "growth_for_these_energies": {"favours_the_defect": "most", "chemical_potentials_from_elements_at_0_K_eV": {"Cl": -1.2, "O": -1.64}, "in_equilibrium_with": ["Cl₂ gas at 1000 K and 1 bar", "elemental Te", "solid BiOCl from the Materials Project", "solid Bi₂O(SO₄)₂"]}, "unpaired_electrons": {"+1": 0, "0": 1, "-1": 0}, "capture_of_a_carrier": {"charge_before": 0, "captures": "hole", "zero_phonon_line_eV": 3.08, "relaxation_energy_eV": 1.33, "mean_phonon_energy_meV": 42, "huang_rhys_factor": null, "classical_barrier_to_nonradiative_capture_eV": null, "emission_peak_if_radiative_eV": 1.75, "emission_width_at_300_K_eV": 0.68}}, "ground_state": {"method": "r²SCAN", "program": "our DFT code", "energy_above_hull_meV_per_atom": 0, "magnetic_order": "none"}, "notes_on_the_results": {"notes": ["Charges from +3 to −3 were calculated, in a supercell of 90 atoms whose images lie 9.6 Å apart. There, at one mean-value k-point, away from Γ, VASP relaxed 27 defect structures with PBEsol, and then, with r²SCAN, the best at each charge that the defect held. A relaxation stops, often at its first step in the second functional, once it is predicted to gain under 4 meV more in the first or 8 meV in the second, and that gain is counted. One that runs out of steps may have up to 50 meV left. The size correction (after Kumagai and Oba) uses a static permittivity of 14 to 21 by axis. Of three sites it is on the one that is lowest at a charge of +1, by 0.31 and 0.84 eV in PBEsol. Its other charges were started only there, and on another site its levels may differ. Of the five sites that O has, only three were calculated.", "Aligned by the mean electrostatic potential, HSE06's valence-band top lies 0.62 eV below r²SCAN's, and its conduction-band bottom 0.29 eV above r²SCAN's, whose gap is 4.03 eV with the supercell's settings. These values leave out spin–orbit coupling, which narrows the ground state's gap by 0.38 eV. Unless it is said below, a deep level stays put while those edges move, so its depth changes by that edge's shift.", "The formation energies and levels are from single points in our DFT code with r²SCAN, at the same k-point, on the structures that VASP relaxed: the perfect cell's and the defect's at charges of +1, 0, −1, −2 and −3. The elements' energies are our DFT code's too, as the chemical potentials are. The structures, the spins, the orbitals that decide which states count and the relaxation that follows a capture are VASP's. So are r²SCAN's own gap and band edges above, and the energy by which the perfect crystal traps a carrier, which therefore compares only roughly with the energies here.", "At a charge of +1, it has 1 Te at 2.39 Å and 1 Bi at 2.82 Å, where O had 1 Te at 1.87 Å and 1 Bi at 2.23 Å, and lies 0.3 Å off the site. At a charge of 0, with one unpaired electron and 59% of the atoms' spin on one Te, it has 2 Bi at 2.62 to 2.95 Å, 1 Te at 2.80 Å and 5 O at 2.98 to 3.17 Å, where O had 1 Te at 1.87 Å, 1 Bi at 2.23 Å and 4 O at 2.82 to 3.24 Å, and lies 0.3 Å off the site, and one Te atom has moved 0.8 Å away from the defect's site. At a charge of −1, it has 2 Bi at 2.57 to 2.87 Å, 3 O at 3.00 to 3.12 Å and 1 Te at 3.09 Å, where O had 1 Te at 1.87 Å, 1 Bi at 2.23 Å and 2 O at 2.82 to 3.06 Å, and lies 0.4 Å off the site, and one Te atom has moved 1.0 Å away from the defect's site. At a charge of −3, it has 2 Bi at 2.54 to 2.92 Å, 4 O at 3.03 to 3.08 Å and 1 Te at 3.07 Å, where O had 1 Te at 1.87 Å, 1 Bi at 2.23 Å and 3 O at 2.79 to 3.06 Å, and lies 0.5 Å off the site, and one Te atom has moved 1.3 Å away from the defect's site.", "At a charge of 0 the defect can capture a hole from the valence-band top, which frees 3.08 eV. The atoms then move, by 5.5 amu^½ Å in mass-weighted distance, and give 1.33 eV to phonons, so the emission peaks at 1.75 eV. Of that relaxation, 0.28 eV is the correction for the cell's size, mostly for the ions' polarisation beyond it. The motion and its forces are only those within the cell. By the forces that set off that motion, the phonons' mean energy is 42 meV. That makes the band 0.56 eV wide at half its height in the cold, and 0.68 eV at 300 K. The classical barrier to capture and the Huang–Rhys factor are too sensitive to the small forces that were left on the initial structure to be given. Any error in HSE06's gap passes into these energies. Stiff modes rule the phonons' mean energy, so a Huang–Rhys factor made from it would be a lower bound. The hole is taken from its band's edge, though by this method it first traps itself in this crystal, by 0.50 eV, which would lower the zero-phonon line by as much. In our tests in GaN, this method's emission peaks were 0.15 to 0.9 eV too low.", "At a charge of −3, but for the move of the conduction-band bottom to HSE06's, electrons are bound hardly more deeply than in the perfect crystal, if at all, and may lie on the host. So that charge isn't counted. Whether a charge more negative than −1 is stable isn't known, since that turns on an energy that this method can't give.", "These numbers aren't settled, and are only for information. With the Fermi level at the valence-band top, the formation energy came out at 9.40 eV at a charge of −2 and 12.90 eV at −3. Counted from the valence-band top, the runs put the level (−1/−3) at 3.76 eV.", "Cl₂ and O₂ are taken as no richer than at 1000 K and 1 bar, and all else is at 0 K. With the Fermi level less than 1.10 eV above the valence-band top its energy is below zero, so it would form until it had pushed the Fermi level back. The supercell's shape and volume were held, and the strain around this Cl reaches its images, so the formation energies may be too high or too low.", "The remaining notes are on the crystal's structure and ground state.", "Without spin–orbit coupling, a wide gap in r²SCAN of an oxide of Bi is typically within about 10% of the measured edge of absorption."]}, "run_times": {"this_property": ["Our DFT code, r²SCAN single point, 7 runs: from 16 s (30 atoms, 3×3×3 k-mesh) to 1.8 min (90 atoms, 1 k-point, spin-polarised) on 4 vCPUs, summing to 6.4 min.", "Our DFT code, HSE06 single point with band energies (30 atoms, 16 k-points, bands at 2 k-points): 2.5 min on 16 vCPUs (AMD EPYC).", "Our DFT code, r²SCAN single point with band energies (30 atoms, 48 k-points, bands at 4 k-points): 12 s on 16 vCPUs (AMD EPYC).", "Our DFT code, r²SCAN DFPT Γ-point phonons, permittivity and Born charges with their ground state (30 atoms, 3×3×3 k-mesh, further k-points of its own for the field's response): 1.8 min on 16 vCPUs (AMD EPYC).", "Our DFT code, r²SCAN DFPT Γ-point phonons with their ground state (30 atoms, 100 k-points): 4.0 min on 16 vCPUs (AMD EPYC).", "pydefect, finite-size charge corrections, 30 runs: 2 to 3 s each on 4 vCPUs (AMD EPYC), summing to 68 s.", "Its runs, timed or not, include those on the perfect crystal, and any on an element, but not those behind its hull of competing phases."]}}